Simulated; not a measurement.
{"formula": "Be2SnSiAs4", "space_group": "I-4", "property": "effective masses", "method": {"name": "r²SCAN without spin–orbit coupling or phonons, as the bare bands' conductivity masses, averaged over each edge's carriers at 300 K", "program": "The DFT code and BoltzTraP2 26.3.1", "known_error": "In our tests against HSE06 with spin–orbit coupling, r²SCAN's mean masses were 8% off for the electrons of 12 semiconductors and 13% off for the holes of nine, which were mostly too light."}, "notes": ["A carrier's mass is the harmonic mean over directions.", "The distance to the next band is the least at one k-point, among the states within 0.1 eV of the edge.", "Spin–orbit coupling on its heavy atoms can change the masses markedly.", "Spin–orbit coupling splits a degenerate valence top, and can make the holes' density-of-states mass lighter.", "Coordinates of k are in the reciprocal axes of the conventional cell.", "The remaining notes are on the crystal's structure and ground state.", "With spin–orbit coupling a gap in r²SCAN is usually too narrow, so it needn't be nearer the real one than the gap without."], "structure": {"cell": {"a": 5.474, "c": 10.973}, "sites": [["Be", "2a", 0, 0, 0], ["Be", "2c", 0, 0.5, 0.25], ["Sn", "2b", 0, 0, 0.5], ["Si", "2d", 0, 0.5, 0.75], ["As", "8g", 0.2162, 0.2299, 0.1322]], "relaxed_in": "r²SCAN", "starting_structure": "a calculated one from the Open Quantum Materials Database"}, "values": {"electron_mass_mₑ": 0.34, "electron_masses_by_direction_mₑ": {"in the ab plane": 0.27, "along c": 0.66}, "electron_density_of_states_mass_mₑ": 0.34, "effective_density_of_conduction_states_at_300_K_per_cm3": 4.9e+18, "conduction_bottom_at": "zone-boundary point k = (0, 0, 1)", "distance_to_the_next_conduction_band_eV": 0.33, "hole_mass_mₑ": 0.3, "hole_masses_by_direction_mₑ": {"in the ab plane": 0.28, "along c": 0.36}, "hole_density_of_states_mass_mₑ": 0.75, "effective_density_of_valence_states_at_300_K_per_cm3": 1.6e+19, "valence_top_at": "Γ", "distance_to_the_next_valence_band_eV": 0.0}, "ground_state": {"method": "r²SCAN", "program": "dft", "energy_above_hull_meV_per_atom": 14, "magnetic_order": "none"}, "notes_on_the_results": {"notes": ["Two bands meet at the valence top.", "The remaining notes are on the crystal's structure and ground state.", "At its size, the gap in r²SCAN is typically 20 to 40% too narrow, by our tests, and can be under half the real one."]}, "run_times": {"this_property": ["r²SCAN single point with band energies, 2 runs (8 atoms, 75 k-points): 20 s (bands at 67 k-points) and 32 s (bands at 140 k-points) on 4 vCPUs (AMD EPYC).", "r²SCAN single point with band energies, 4 runs (8 atoms, 75 k-points): from 7 s (bands at 257 k-points) to 20 s (bands at 320 k-points) on 16 vCPUs, summing to 47 s.", "BoltzTraP2, band interpolation and Boltzmann transport (8 atoms, 6 bands, 692 irreducible k-points): 41 s on 4 vCPUs (AMD EPYC).", "Together these used 19 vCPU-minutes."]}}